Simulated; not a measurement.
{"formula": "Nd2MgTiO6", "space_group": "P2_1/c", "property": "elastic stiffness", "method": {"name": "r²SCAN, from the stresses under strains of about 1% with the atoms relaxed, at 0 K", "program": "our DFT code", "known_error": "In our tests of r²SCAN on semiconductors and insulators without moments, the bulk modulus was typically 6% from the measured one (167 crystals), and the shear modulus 4%, mostly too high (57)."}, "notes": ["The constants are the independent ones, in Voigt's notation, with x along a and y in the plane of a and b.", "The first three moduli are a polycrystal's, as Hill's means of Reuss's and Voigt's bounds, and they give the sound speeds and the Debye temperature. The hydrostatic bulk modulus is a single crystal's, in the limit of zero pressure. The minimum conductivity is Cahill's estimate of what vibrations alone would carry in the same solid fully disordered, at high temperature, and isn't the crystal's.", "An elastically stable crystal can still have unstable vibrations.", "With 4f held in the core, any softening from those electrons' order or their response to a strain is left out. In our tests on 19 such crystals of trivalent lanthanides, eight of them elements, the bulk modulus was typically 4% from the measured one.", "The remaining notes are on the crystal's structure and ground state.", "Nd is calculated as trivalent, with its 4f electrons held in the core, so their moment and levels are left out. Its PAW file is pslibrary's, regenerated with an added f projector that was set by agreement with VASP.", "The gap in r²SCAN is usually too narrow, but the 4f levels that are left out, above all Pr's and Tb's, can really lie inside a wide gap, and make the real one narrower still."], "values": {"bulk_modulus_GPa": 167, "shear_modulus_GPa": 92.5, "young_modulus_GPa": 234, "poisson_ratio": 0.27, "elastically_stable": true, "elastic_constants_GPa": {"C11": 303, "C12": 119, "C13": 117, "C22": 239, "C23": 106, "C33": 285, "C44": 118, "C55": 104, "C66": 86.8, "C15": 1.9, "C25": -4.9, "C35": 5.2, "C46": 0.7}, "density_g_per_cm3": 6.36, "hydrostatic_bulk_modulus_GPa": 165, "bulk_modulus_bounds_GPa": [165, 168], "shear_modulus_bounds_GPa": [91.1, 93.9], "universal_anisotropy_index": 0.17, "bulk_over_shear_modulus": 1.8, "young_moduli_along_x_y_z_GPa": [226, 177, 221], "linear_compressibilities_along_x_y_z_per_TPa": [1.56, 2.56, 1.92], "longitudinal_sound_speed_km_per_s": 6.75, "transverse_sound_speed_km_per_s": 3.81, "mean_sound_speed_km_per_s": 4.24, "debye_temperature_K": 553, "minimum_lattice_thermal_conductivity_W_per_m_K": 1.5}, "structure": {"cell": {"a": 5.462, "b": 5.613, "c": 9.507, "beta": 125.05}, "sites": [["Nd", "4e", 0.2374, 0.051, 0.7493], ["Mg", "2a", 0, 0, 0], ["Ti", "2d", 0.5, 0, 0.5], ["O", "4e", 0.1683, 0.1997, 0.4545], ["O", "4e", 0.2527, 0.7137, 0.4516], ["O", "4e", 0.345, 0.0254, 0.2567]], "relaxed_in": "r²SCAN", "starting_structure": "a calculated one from the Open Quantum Materials Database"}, "ground_state": {"method": "r²SCAN", "program": "our DFT code", "energy_above_hull_meV_per_atom": 0, "magnetic_order_without_4f_moments": "none"}, "run_times": {"this_property": ["Our DFT code, r²SCAN relaxation in a fixed cell for the elastic constants, 9 runs (20 atoms, 72 k-points): from 12 s (1 step) to 30 s (4 steps) on 16 vCPUs (AMD EPYC), summing to 3.0 min."]}}